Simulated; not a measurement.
{"step": "hfac* + NH3* → Hhfac* + NH2*", "abbreviations": {"Hhfac": "hexafluoroacetylacetone (enol), C5H2O2F6", "hfac": "hexafluoroacetylacetonate, C5HO2F6"}, "face": "Ir(111)", "about": "Part of a network of reactions for the thermal atomic layer deposition of Ir on itself. The slab was cut from the crystal at rev-vdW-DF2's lattice (a = 3.859 Å), and is 11.1 Å thick, with its lowest 67% of atoms held. In rev-vdW-DF2's tests of this slab with Cl, CO and an adatom, a finer k-mesh than the energies' moved an energy of adsorption by up to 0.02 eV (1.0%), a wider cell (where the site was the same) by 0.05 eV (2.3%), and more held layers by 0.06 eV (2.9%), where the percentages are of those energies' mean size.", "method": "Plane-wave PAW DFT in our DFT code. rev-vdW-DF2 made the structures and vibrations, from starts that learned potentials proposed, and r²SCAN+rVV10, optB88-vdW and RPBE are single points on those structures. optB88-vdW is close kin to rev-vdW-DF2, so their agreement shows little, and RPBE has no dispersion, so it binds large fragments too weakly. A star marks what is adsorbed. Each fragment is alone in its cell on a clean face, where a film that grows is crowded and rough. Energies are electronic, with no zero-point energy unless they say so. The slab is Ir150, with its lowest 100 atoms held, in a cell of 1.61 nm² by 30 Å, with a dipole correction. Its k-mesh is 2×2 shifted for structures and 3×3 shifted for energies, which are extrapolated from a Gaussian smearing of 0.2 eV. Each energy had a search for lower electronic states. rev-vdW-DF2's also tested for a magnet, and the other methods have spin only where it found one. Wavenumbers are with the slab held still, so by the reduced mass the stretch of a bond to one of its atoms is too low, by up to about half where that atom is much the lighter. Reactants and products are each at their lowest found, and apart, from runs that aren't among those timed here. Atoms count as bonded within 1.22 times the sum of their covalent radii plus 0.1 Å, and hollows of different stacking aren't told apart.", "search": "The learned potential PET-MAD began 18 scans and 40 guesses with the bonds half made, and refined the lowest, which it also tried at 24 other places. Another learned potential climbed from 32 copies of the lowest tops. DFT tried 2 of the lowest paths, and a lower one may exist. Moves between sites and conformers are taken to be faster than the step. One calculator jumped between all these structures, which is the likely cause of any warning on its trajectory's energy.", "known_errors": ["Against 15 barriers of small molecules on Ru, Rh, Ir and NiAl, derived from measurements (three are those of functionals that match molecular beams, one of them RPBE), the mean absolute error was 0.41 eV (46% of the mean size) in rev-vdW-DF2, 0.50 (55%) in r²SCAN+rVV10, 0.35 (39%) in optB88-vdW and 0.16 (18%) in RPBE. On average rev-vdW-DF2 put the 7 from the gas 0.56 eV (77%) too low, the 5 splittings on the surface 0.29 eV (31%) too low and the 3 recombinations 0.28 eV (22%) too high. In rev-vdW-DF2, 29 differences between them of over 0.2 eV (0.87 on average) were 58% off, and 86% had the right sign. So rev-vdW-DF2 missed our pass mark (0.2 eV and 25%, with differences under 50% off and 85% right in sign). RPBE met it. Trends between faces are barely tested. No measured case had a halogen, a precursor or a large ligand, or was on Mo or a silicide.", "A random 162 steps were searched again on PET-MAD alone, about three times as hard and from another seed. In rev-vdW-DF2 its top was over 0.1 eV lower (about 14% of a typical barrier) in 24, and that much higher in 11. Only 10 of the lower ones were converged saddles that lead to the products, and those were at most 0.5 eV lower.", "As a test of the program alone, VASP made r²SCAN+rVV10 single points on the same structures for 1099 steps of smaller fragments without spin. Its barriers differed from our DFT code's by a mean 0.004 eV (0.6% of their mean size), and by at most 0.03."], "outcome": "The top is a saddle that was converged on DFT's forces, with a negative curvature along its mode. DFT relaxations from its two sides gave the structures before and after it. Those could stop at 0.05 eV/Å, so either may be a shelf and no true minimum.", "top_above_the_reactants_eV": {"rev-vdW-DF2": 0.77, "r²SCAN+rVV10": 0.83, "optB88-vdW": 0.75, "RPBE": 0.82, "range": "0.08 eV, 10% of their mean size (0.08 eV without RPBE)"}, "reaction_energy_eV": {"rev-vdW-DF2": 0.27, "r²SCAN+rVV10": 0.28, "optB88-vdW": 0.32, "RPBE": 0.36, "range": "0.09 eV, 29% of their mean size (0.05 eV without RPBE)", "signs": "agree"}, "rates": {"about": "By transition-state theory, at kT/h over the highest in free energy of the top and the two sides, with no tunnelling, diffusion or count of equivalent paths. Where two fragments meet, a constant is per site, and is to be multiplied by both coverages. The adsorbate's atoms vibrate harmonically on a rigid slab, with imaginary modes and those under 50 cm⁻¹ raised to that, which understates the entropy of what is loosely bound.", "°C": [200, 300, 400], "forward": {"rev-vdW-DF2_zero_point_change_to_the_top_eV": -0.07, "rev-vdW-DF2_prefactor_over_the_top_at_300_°C_per_s": "8.6e+11", "log10_rate_constant_per_s": {"rev-vdW-DF2": [4.5, 5.8, 6.7], "r²SCAN+rVV10": [3.9, 5.3, 6.3], "optB88-vdW": [4.6, 5.9, 6.8], "RPBE": [3.9, 5.3, 6.3], "range": [0.7, 0.6, 0.5], "range_without_RPBE": [0.7, 0.6, 0.5]}}, "backward": {"rev-vdW-DF2_zero_point_change_to_the_top_eV": -0.07, "rev-vdW-DF2_prefactor_over_the_top_at_300_°C_per_s": "1.6e+13", "log10_rate_constant_per_s": {"rev-vdW-DF2": [8.6, 9.5, 10.1], "r²SCAN+rVV10": [8.1, 9.0, 9.7], "optB88-vdW": [9.2, 10.0, 10.5], "RPBE": [8.9, 9.7, 10.3], "range": [1.1, 1.0, 0.8], "range_without_RPBE": [1.1, 1.0, 0.8]}}}, "in_rev-vdW-DF2": {"apart": {"hfac*": "O to 1 Ir; C to 1 Ir (×3); O to 2 Ir", "NH3*": "N to 1 Ir", "NH2*": "N to 2 Ir", "Hhfac*": "O to 1 Ir; C to 1 Ir (×3)"}, "along_the_path": {"before": {"eV_against_the_top_on_the_structures_mesh": -1.1, "parting_N15–H16_Å": 1.04, "forming_O6–H16_Å": 1.89, "bonded": "O to 1 Ir (×2); C to 1 Ir (×3); N to 1 Ir"}, "top": {"eV_against_the_top_on_the_structures_mesh": 0.0, "parting_N15–H16_Å": 2.14, "forming_O6–H16_Å": 1.01, "bonded": "O to 1 Ir (×2); C to 1 Ir (×3); N to 1 Ir"}, "after": {"eV_against_the_top_on_the_structures_mesh": -0.02, "parting_N15–H16_Å": 2.61, "forming_O6–H16_Å": 1.02, "bonded": "O to 1 Ir; C to 1 Ir (×3); N to 1 Ir"}}, "at_the_top": {"bonds_to_the_slab_Å": {"O1–Ir(s)": [2.03], "C2–Ir(s)": [2.17], "C3–Ir(s)": [2.16], "C5–Ir(s)": [2.13], "O6–Ir(s)": [2.3], "N15–Ir(s)": [2.0]}, "own_bonds_Å": {"O1–C2": 1.39, "C2–C3": 1.49, "C3–C5": 1.45, "C5–O6": 1.42, "C5–C7": 1.53, "C7–F8": 1.35, "C7–F9": 1.35, "C7–F10": 1.35, "C2–C11": 1.53, "C11–F12": 1.35, "C11–F13": 1.36, "C11–F14": 1.35}, "bader_charge_e": -0.95, "bader_charges_e": {"O1": -0.96, "C2": 0.48, "C3": -0.06, "C5": 0.4, "O6": -1.03, "C7": 1.76, "F8": -0.63, "F9": -0.61, "F10": -0.64, "C11": 1.75, "F12": -0.64, "F13": -0.61, "F14": -0.64, "N15": -0.97}, "work_function_eV": {"clean": 5.75, "with_it": 5.6}, "d_band_centre_of_the_bonded_atoms_when_clean_eV": -2.13, "largest_move_of_a_slab_atom_Å": 0.23, "wavenumbers_cm-1": "145i 57 62 65 69 71 82 126 139 162 199 214 226 239 274 305 318 335 381 421 433 471 480 504 515 552 564 596 614 669 688 722 756 804 825 841 911 947 966 1055 1064 1077 1099 1113 1141 1183 1209 1233 1383 1476 3052 3068 3351 3461", "structure_Å": "O1 0.00 0.00 1.97; C2 0.27 -1.36 2.07; C3 -0.98 -2.15 2.18; H4 -0.87 -3.14 2.63; C5 -2.32 -1.60 2.20; O6 -2.66 -0.23 2.22; C7 -3.30 -2.32 3.12; F8 -4.60 -2.03 2.85; F9 -3.07 -1.93 4.40; F10 -3.16 -3.67 3.08; C11 1.25 -1.61 3.23; F12 2.40 -0.93 3.09; F13 0.68 -1.21 4.40; F14 1.54 -2.93 3.36; N15 -1.76 2.49 2.12; H16 -1.85 0.36 2.37; H17 -0.89 2.78 2.56; H18 -2.56 2.92 2.60; Ir(s) -0.34 0.29 -0.01; Ir(s) 0.95 -2.08 0.13; Ir(s) -1.87 -2.19 0.21; Ir(s) -3.19 0.24 0.04; Ir(s) -1.79 2.62 0.12"}}, "notes": ["Whatever has over nine atoms other than H is in a wider cell than the rest. Each energy is taken against its own cell's clean slab."], "notes_on_the_results": {"doubts": ["The minimum just before the top, with the reactants side by side, lies 0.33 eV below them apart, so the barrier from there is that much higher."]}, "run_times": ["a search for a fragment's poses with the learned potential PET-MAD (164 atoms): 2,078 s on 16 vCPUs (Intel Xeon).", "a search for a step's saddles with the learned potential PET-MAD (168 atoms): 6,492 s on 16 vCPUs (Intel Xeon).", "rev-vdW-DF2 search for a saddle and its ends in our DFT code, with the learned potential PET-MAD choosing the steps (168 atoms): 6,401 s on 16 vCPUs (Intel Xeon).", "rev-vdW-DF2 relaxation of a slab in our DFT code (150 atoms): 177 s on 16 vCPUs (AMD EPYC).", "a run of our DFT code that needed more memory, 2 runs (150 to 168 atoms): 260 to 410 s each on 16 vCPUs (AMD EPYC, Intel Xeon).", "rev-vdW-DF2 single point on a slab in our DFT code, with a search for lower electronic states, 2 runs (150 to 168 atoms): 962 to 4,183 s each on 32 vCPUs (AMD EPYC, Intel Xeon).", "r²SCAN+rVV10 single point on a slab in our DFT code, with a search for lower electronic states, 2 runs (150 to 168 atoms): 475 to 668 s each on 16 vCPUs (AMD EPYC).", "optB88-vdW single point on a slab in our DFT code, with a search for lower electronic states, 2 runs (150 to 168 atoms): 189 to 353 s each on 16 vCPUs (AMD EPYC).", "RPBE single point on a slab in our DFT code, with a search for lower electronic states, 2 runs (150 to 168 atoms): 123 to 1,135 s each on 16 vCPUs (AMD EPYC, Intel Xeon).", "rev-vdW-DF2 single point on a slab in our DFT code, with a search for lower electronic states (150 atoms): 111 s on 16 vCPUs (AMD EPYC).", "searches for saddles and their ends with a learned potential, and not DFT (168 atoms): 22 s on one shared H100.", "rev-vdW-DF2 force constants of an adsorbate by finite differences in our DFT code, 3 runs (168 atoms): 2,072 to 4,570 s each on 16 vCPUs (AMD EPYC, Intel Xeon)."]}